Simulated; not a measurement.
{"formula": "HfNi", "space_group": "Cmcm", "property": "electric field gradients and quadrupole couplings", "method": {"name": "r²SCAN", "program": "our DFT code", "known_error": "In our tests on 74 crystals, 83 quadrupole couplings of various elements lay typically 10% from the measured ones, and within 25% four times in five, though small ones can be far off."}, "notes": ["The gradients are for atoms at rest. Vzz is the tensor's principal value of largest size. A coupling is the size of eQVzz/h, for the isotope's tabulated quadrupole moment Q (Stone, IAEA, INDC(NDS)-0833, 2021).", "Spin–orbit coupling is left out, which can move the gradients at and beside Hf. In our tests it moved some heavy elements' by next to nothing, and Bi's in Bi₂Se₃ by over half.", "The gradient at Ni is less sure than the known error says. In our repeats of gradients over 0.3 × 10²¹ V/m² that passed our other checks, our DFT code's and VASP's sizes differed by over a quarter at 17 of 48 sites of Ni and 12 of 44 of Ir, against 4% of all others."], "caution": "Some of these results are doubtful; see the notes after them.", "structure": {"cell": {"a": 3.214, "b": 9.832, "c": 4.046}, "sites": [["Hf", "4c", 0, 0.1395, 0.25], ["Ni", "4c", 0, 0.4163, 0.25]], "relaxed_in": "r²SCAN", "starting_structure": "a calculated one from the Materials Project"}, "values": {"sites": {"Hf": {"Vzz_1e21_V_per_m2": -4.43, "asymmetry": 0.72, "Vzz_axis": "along b (towards a neighbouring Ni)", "isotope": "177Hf", "quadrupole_coupling_size_MHz": 361, "highest_NQR_line_MHz": 73.2}, "Ni": {"Vzz_1e21_V_per_m2": 5.16, "asymmetry": 0.41, "isotope": "61Ni", "quadrupole_coupling_size_MHz": 20.2, "highest_NQR_line_MHz": 10.4}}}, "ground_state": {"method": "r²SCAN", "program": "our DFT code", "energy_above_hull_meV_per_atom": 0, "magnetic_order": "none"}, "notes_on_the_results": {"notes": ["At Ni, a coarser mesh of k-points may change the gradient by up to a quarter, or by 0.04 × 10²¹ V/m² where it is small."]}, "run_times": {"this_property": ["Our DFT code, r²SCAN single point with electric field gradients, 2 runs (4 atoms): 10 s (6,048 k-points) and 48 s (15,360 k-points) on 16 vCPUs (AMD EPYC)."]}}